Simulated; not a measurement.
{"formula": "C10H14Cl2N2O2Pd", "space_group": "P-1", "property": "relaxed structure and formation energy", "method": {"name": "r²SCAN+rVV10", "program": "dft", "known_error": "On molecular and organic crystals with hydrogen in our tests, none with a Hubbard U, it put 14 formation energies 0.1 eV per atom below their measured enthalpies, and made volumes 5% too small, on average. Its competing phases and elements may have used any of our builds. Put on one zero, their energies agreed within 0.13 meV per atom in nine of ten, but about one magnetic run in fifty ended in another state."}, "notes": ["The hull is built from a list of measured and predicted phases of these elements, in the same method. Most of those were relaxed by a learned potential and then loosely by DFT, which in a few left the potential's cell as it was.", "In our tests the cohesive energies of 22 transition metals missed by 0.4 eV per atom on average, and a compound carries its elements' errors in proportion.", "The formation energy leaves out zero-point energy, which matters with so much hydrogen.", "The cohesive energy is relative to free atoms, and not to free molecules.", "An organic compound can lie far above the hull and still keep, since its bonds change only over high barriers.", "The groups are judged by their atoms' distances, and leave out bonds to metals.", "A label such as H1 counts that element's sites, in the structure's order.", "The formation energy is relative to N₂ molecules, H₂ molecules, fcc Pd (ferromagnetic in r²SCAN+rVV10, unlike the real metal; the moments lower that metal by about 10 meV per Pd atom), graphite, O₂ molecules and Cl₂ molecules.", "Our list of phases has no other structure of this formula, so none was compared.", "In a crystal of molecules, the gap in r²SCAN+rVV10 was typically 35 to 45% narrower than by G₀W₀ in our tests."], "values": {"formation_energy_eV_per_atom": -0.213, "energy_above_hull_meV_per_atom": 288, "cohesive_energy_eV_per_atom": 4.48, "band_gap_eV": 2.63, "gap_is_direct": false, "least_direct_gap_eV": 2.67, "density_g_per_cm3": 1.98, "volume_Å3_per_atom": 10.06, "magnetic_order": "none", "covalent_groups_of_non_metals_per_formula_unit": {"C5H7NO": 2}, "dimensions_of_bonding": 0, "is_polar": false, "nearest_neighbours_Å": {"H–C": 1.08, "N–C": 1.32, "C–O": 1.35, "N–Pd": 1.99, "Pd–Cl": 2.31}, "neighbours": {"N": "1 C at 1.32 Å, 1 O at 1.39 Å (C–N–O 108°) and 1 Pd at 1.99 Å", "H1, H2, H3, H4, H5, H6 and H7": "1 C at 1.08 to 1.10 Å", "Pd": "2 N at 1.99 Å (180° apart) and 2 Cl at 2.31 Å [PdN₂Cl₂ square]", "C1": "1 O at 1.35 Å and 2 C at 1.36 and 1.47 Å", "C2": "1 H at 1.08 Å and 2 C at 1.36 and 1.41 Å (C–C–C 105°)", "C3 and C5": "3 H at 1.09 to 1.10 Å and 1 C at 1.47 to 1.48 Å", "C4": "1 N at 1.32 Å and 2 C at 1.41 and 1.48 Å", "O": "1 C at 1.35 Å and 1 N at 1.39 Å (C–O–N 108°)", "Cl": "1 Pd at 2.31 Å"}, "lowest_mixture_of_other_formulas": [{"formula": "NH4Cl", "space_group": "P-43m", "share_of_atoms": 0.387, "formation_energy_eV_per_atom": -0.706, "structure_is_from": "the Materials Project"}, {"formula": "C", "share_of_atoms": 0.306}, {"formula": "H2O", "space_group": "R-3", "share_of_atoms": 0.194, "formation_energy_eV_per_atom": -1.067, "structure_is_from": "the Materials Project"}, {"formula": "CH4", "space_group": "I-43m", "share_of_atoms": 0.081, "formation_energy_eV_per_atom": -0.258, "structure_is_from": "the Materials Project"}, {"formula": "Pd", "share_of_atoms": 0.032}], "energy_above_that_mixture_meV_per_atom": 288}, "measured": ["Measured at 296 K: a = 6.161 Å, b = 7.543 Å, c = 8.629 Å, α = 101.89°, β = 109.38° and γ = 108.03° (Zeitschrift für Kristallographie - New Crystal Structures 220, 27, 2005; COD 8101684). The relaxed volume is 7.7% smaller. In the measured cell, the relaxed fractional coordinates put every atom but H within 0.12 Å of its measured place, and every H within 0.43 Å. A measured place of H is often rough, above all where it was found with X-rays, which hardly see H and put it too near the atom that it is bonded to.", "Measured: volume 10.89 Å³/atom (296 K, diffraction)."], "structure": {"cell": {"a": 5.92, "b": 6.978, "c": 8.735, "alpha": 103.08, "beta": 109.35, "gamma": 103.72}, "sites": [["N", "2i", 0.0709, 0.1387, 0.8369], ["H", "2i", 0.1617, 0.7373, 0.6427], ["H", "2i", 0.3018, 0.6309, 0.5087], ["H", "2i", 0.3367, 0.3509, 0.615], ["H", "2i", 0.3212, 0.6227, 0.0633], ["H", "2i", 0.411, 0.9028, 0.6109], ["H", "2i", 0.4573, 0.7157, 0.9284], ["H", "2i", 0.4196, 0.8917, 0.0909], ["Pd", "1a", 0, 0, 0], ["C", "2i", 0.0489, 0.7798, 0.4008], ["C", "2i", 0.2096, 0.2779, 0.6655], ["C", "2i", 0.2418, 0.7628, 0.5501], ["C", "2i", 0.2782, 0.2245, 0.8171], ["C", "2i", 0.4657, 0.7488, 0.0587], ["O", "2i", 0.1372, 0.8659, 0.2992], ["Cl", "2i", 0.1788, 0.3208, 0.2163]], "relaxed_in": "r²SCAN+rVV10", "before_relaxation": {"source": "a measured one from the Crystallography Open Database", "space_group": "P-1", "cell": {"a": 6.161, "b": 7.543, "c": 8.629, "alpha": 101.89, "beta": 109.38, "gamma": 108.03}, "sites": [["N", "2i", 0.074, 0.1313, 0.8341], ["H", "2i", 0.1601, 0.7172, 0.6216], ["H", "2i", 0.2701, 0.649, 0.4944], ["H", "2i", 0.307, 0.343, 0.62], ["H", "2i", 0.3402, 0.6292, 0.0734], ["H", "2i", 0.3741, 0.8722, 0.6023], ["H", "2i", 0.4464, 0.71, 0.9505], ["H", "2i", 0.4548, 0.8558, 0.1102], ["Pd", "1a", 0, 0, 0], ["C", "2i", 0.0456, 0.7781, 0.3983], ["C", "2i", 0.2062, 0.2805, 0.6655], ["C", "2i", 0.2375, 0.7594, 0.5443], ["C", "2i", 0.2752, 0.2216, 0.8131], ["C", "2i", 0.4697, 0.748, 0.0632], ["O", "2i", 0.1333, 0.8715, 0.2993], ["Cl", "2i", 0.1778, 0.3054, 0.2139]]}}, "notes_on_the_results": {"notes": ["DFT reaches this structure both by itself and after a learned potential has taken the relaxation's first steps. No distortion of lower symmetry was looked for, except any that an order of spins or orbitals brings, so the crystal may be unstable against one.", "Its volume ends 8% smaller and its cell's b ends 7% shorter than in the measured structure from which it began. The calculation leaves out thermal and zero-point expansion.", "The strongest bonds, judged by their lengths, form separate PdC₁₀O₂N₂H₁₄Cl₂ groups, and the shortest contact between those is H–H at 2.37 Å. Between atoms other than H it is C–O at 3.40 Å.", "No moments survive from a start with parallel spins.", "The band gap is indirect, from the zone-boundary point k = (−0.5, 0.5, 0.5) to the zone-boundary point k = (0.5, 0, −0.5). The least direct gap lies at the zone-boundary point k = (0.5, 0, −0.5). Here k is in the reciprocal axes of the conventional cell."]}, "run_times": {"relaxation_and_ground_state": ["The learned potential PET-MAD, first guess at the structure, which DFT may not use (31 atoms): 24 s on 4 vCPUs (AMD EPYC).", "r²SCAN+rVV10 single point, 2 runs (31 atoms, 36 k-points, spin-polarised): 11 s each on 16 vCPUs (AMD EPYC).", "r²SCAN+rVV10 relaxation, 5 runs (31 atoms): from 8 s (36 k-points, 2 steps) to 27 s (36 k-points, 15 steps) on 16 vCPUs (AMD EPYC), summing to 82 s.", "r²SCAN+rVV10 single point with band energies, 3 runs (31 atoms, 36 k-points): from 7 s (bands at 15 k-points) to 14 s (bands at 81 k-points) on 16 vCPUs (AMD EPYC), summing to 33 s.", "Together these used 38 vCPU-minutes."]}}